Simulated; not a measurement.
{"formula": "NaLiHgBr4", "space_group": "Imma", "property": "relaxed structure and formation energy", "method": {"name": "r²SCAN+rVV10", "program": "dft"}, "notes": ["A learned potential took the relaxation's first steps, and DFT finished it. No distortion of lower symmetry was looked for, except any that an order of spins or orbitals brings, so the crystal may be unstable against one.", "The values with spin–orbit coupling rest on a further run, with no atom moved. All the others leave it out.", "The hull is built from a list of measured and predicted phases of these elements, in the same method. Most of those were relaxed by a learned potential and then loosely by DFT, which in a few left the potential's cell as it was.", "A label such as Br1 counts that element's sites, in the structure's order.", "The formation energy is relative to bcc Na, bcc Li, solid Hg and solid Br₂.", "Our list of phases has no other structure of this formula, so none was compared.", "The gap of a halide in r²SCAN+rVV10 is typically 25 to 35% too narrow, by our tests.", "With spin–orbit coupling a gap in r²SCAN+rVV10 is usually too narrow, so it needn't be nearer the real one than the gap without."], "values": {"formation_energy_eV_per_atom": -1.208, "energy_above_hull_meV_per_atom": 34, "cohesive_energy_eV_per_atom": 2.55, "band_gap_eV": 2.18, "gap_is_direct": true, "least_direct_gap_eV": 2.18, "density_g_per_cm3": 4.72, "volume_Å3_per_atom": 27.64, "magnetic_order": "none", "formation_energy_with_spin_orbit_eV_per_atom": -1.205, "band_gap_with_spin_orbit_eV": 2.06, "least_direct_gap_with_spin_orbit_eV": 2.06, "dimensions_of_bonding": 3, "is_polar": false, "nearest_neighbours_Å": {"Hg–Br": 2.64, "Li–Br": 2.71, "Na–Br": 2.86}, "neighbours": {"Na": "6 Br (4 at 2.86 and 2 at 2.89 Å) [NaBr₆ octahedron, angles 84 to 96°]", "Li": "6 Br (2 at 2.71 and 4 at 2.78 Å) [LiBr₆ octahedron, angles 85 to 95°]", "Hg": "4 Br (2 at 2.64 and 2 at 2.65 Å) [HgBr₄ tetrahedron, angles 105 to 112°]", "Br1": "1 Hg at 2.65 Å, 1 Li at 2.71 Å and 2 Na at 2.86 Å", "Br2": "1 Hg at 2.64 Å, 2 Li at 2.78 Å and 1 Na at 2.89 Å"}, "lowest_mixture_of_other_formulas": [{"formula": "HgBr2", "space_group": "Cmc2_1", "share_of_atoms": 0.429, "formation_energy_eV_per_atom": -0.542, "structure_is_from": "the Materials Project"}, {"formula": "LiBr", "space_group": "Fm-3m", "share_of_atoms": 0.286, "formation_energy_eV_per_atom": -1.736, "structure_is_from": "the Materials Project"}, {"formula": "NaBr", "space_group": "Fm-3m", "share_of_atoms": 0.286, "formation_energy_eV_per_atom": -1.8, "structure_is_from": "the Materials Project"}], "energy_above_that_mixture_meV_per_atom": 34}, "structure": {"cell": {"a": 8.127, "b": 8.217, "c": 11.587}, "sites": [["Na", "4c", 0.25, 0.25, 0.25], ["Li", "4a", 0, 0, 0], ["Hg", "4e", 0, 0.25, 0.6264], ["Br", "8h", 0, 0.0056, 0.234], ["Br", "8i", 0.2301, 0.25, 1.0011]], "relaxed_in": "r²SCAN+rVV10", "before_relaxation": {"source": "a calculated one from the Alexandria database", "space_group": "Imma", "cell": {"a": 8.268, "b": 8.421, "c": 11.791}, "sites": [["Na", "4c", 0.25, 0.25, 0.25], ["Li", "4a", 0, 0, 0], ["Hg", "4e", 0, 0.25, 0.6275], ["Br", "8h", 0, 0.005, 0.2335], ["Br", "8i", 0.2295, 0.25, 0.9997]]}}, "notes_on_the_results": {"notes": ["Through its 6 Br, Na shares edges with 2 Na and 4 Li, and corners with 6 Hg. Through its 6 Br, Li shares edges with 4 Na and 2 Li, and corners with 6 Hg. Through its 4 Br, Hg shares corners with 6 Na and 6 Li.", "No moments survive from a start with parallel spins.", "The band gap is direct, at Γ."], "on_the_method": {"known_error": "On compounds with a large volume per atom in our tests, it missed measured formation enthalpies by 0.06 eV per atom and volumes by 1.7% on average. Its competing phases and elements may have used any of our builds. Put on one zero, their energies agreed within 0.13 meV per atom in nine of ten, but about one magnetic run in fifty ended in another state."}}, "run_times": {"relaxation_and_ground_state": ["The learned potential PET-MAD, first guess at the structure, which DFT may not use (14 atoms): 9 s on 4 vCPUs (Intel Xeon).", "r²SCAN+rVV10 single point, 2 runs (14 atoms): 9 s (16 k-points) and 18 s (3×3×3 k-mesh, spin-polarised) on 4 vCPUs (Intel Xeon).", "r²SCAN+rVV10 single point (14 atoms, 5×5×5 k-mesh): 5 s on 16 vCPUs (AMD EPYC).", "r²SCAN+rVV10 relaxation (14 atoms, 3×3×3 k-mesh, 5 steps): 5 s on 16 vCPUs (Intel Xeon).", "r²SCAN+rVV10 single point with band energies (14 atoms, 3×3×3 k-mesh, bands at 55 k-points): 8 s on 16 vCPUs (Intel Xeon).", "r²SCAN+rVV10 single point with band energies (14 atoms, 3×3×3 k-mesh, bands at 4 k-points): 11 s on 4 vCPUs (Intel Xeon).", "r²SCAN+rVV10+SOC single point with band energies, 2 runs (14 atoms, 16 k-points): 7 s (bands at 10 k-points) and 8 s (with a search for the band edges over many further k-points) on 16 vCPUs (Intel Xeon).", "Together these used 12 vCPU-minutes."]}}